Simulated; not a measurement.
{"formula": "K2U2SnTe6", "space_group": "C2/m", "property": "altermagnetism and spin splitting", "method": {"name": "r²SCAN+rVV10", "program": "dft", "known_error": "Its classing of a given order agreed with a second analysis for all 137 antiferromagnets in our tests, so it is as sure as the calculated order and structure."}, "notes": ["These values belong to the calculated collinear order, which may well not be the real one, and another order would have others.", "The values leave out spin–orbit coupling.", "The remaining notes are on the crystal's structure and ground state.", "A partly filled 5f shell has several states in r²SCAN, and a calculation can end in one that is up to 0.1 eV per atom above the lowest, with another gap and another ranking of the magnetic orders.", "The moments on uranium are the spins alone, without the orbital moment, which opposes the spin and is usually as large or larger. The real moments on uranium, and their order, may be quite different, or they may vanish.", "r²SCAN+rVV10 can choose the wrong magnetic order, or give one to a crystal that really has none."], "caution": "The crystal's structure or ground state is in some doubt; see the notes after the results.", "structure": {"cell": {"a": 7.737, "b": 13.504, "c": 8.498, "beta": 107.04}, "sites": [["K", "4g", 0, 0.1619, 0], ["U", "4h", 0, 0.3326, 0.5], ["Sn", "2c", 0, 0, 0.5], ["Te", "4i", 0.2801, 0, 0.2871], ["Te", "8j", 0.2412, 0.1706, 0.7104]], "relaxed_in": "r²SCAN+rVV10", "starting_structure": "a calculated one from the Alexandria database"}, "values": {"is_altermagnet": false, "largest_spin_moment_within_a_sphere_μB": 2.26}, "ground_state": {"method": "r²SCAN+rVV10", "program": "dft", "energy_above_hull_meV_per_atom": 29, "magnetic_order": "antiferromagnetic"}, "notes_on_the_results": {"notes": ["In the calculated order, spins are parallel out to 4.47 Å, and opposed in all of the U–U pairs at 4.52 Å. The real crystal's pattern can be another.", "It isn't an altermagnet, since a translation takes one spin's atoms to the other's, which makes the two spins' bands the same at every k-point. None of the orders that were searched is one.", "The remaining notes are on the crystal's structure and ground state.", "The ground state's band edges weren't searched for again with spin–orbit coupling, so its gap with that may be too wide.", "In r²SCAN+rVV10, a gap as narrow as this crystal's is often half the real one, or less."]}}